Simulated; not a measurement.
{"formula": "LaS", "space_group": "Fm-3m", "property": "relaxed structure and ground state", "method": {"name": "vdW-DF3-opt2", "program": "VASP 6.6.1", "in_general": "The crystal is relaxed with density functional theory in VASP, a plane-wave PAW code, using vdW-DF3-opt2, a nonlocal van der Waals functional, with spin. DFT starts from a learned potential's guess (PET-MAD or PET-OMat) where that lies near the starting structure, and from the starting structure too where the guess goes far. A few collinear magnetic orders are tried wherever a moment survives, and the relaxation keeps the starting symmetry unless such an order lowers it. All this is at 0 K, for perfectly ordered crystals, without zero-point energy, spin–orbit coupling or a Hubbard U. VASP gives the energies, forces and stresses, and our own optimiser moves the atoms and the cell, with the stress corrected for the finite cutoff."}, "values": {"volume_Å3_per_atom": 24.91, "density_g_per_cm3": 5.7, "formation_energy_eV_per_atom": -2.288, "band_gap_eV": 0.0, "magnetic_order": "none"}, "structure": {"cell": {"a": 5.841}, "sites": [["La", "4a", 0, 0, 0], ["S", "4b", 0.5, 0.5, 0.5]], "relaxed_in": "vdW-DF3-opt2", "starting_structure": "a measured one from the Crystallography Open Database", "before_relaxation": {"space_group": "Fm-3m", "cell": {"a": 5.854}, "sites": [["La", "4a", 0, 0, 0], ["S", "4b", 0.5, 0.5, 0.5]]}}, "measured": ["Measured at an unlisted temperature: a = 5.854 Å (High Temperature Science 2, 398, 1970; COD 1539531). The relaxed volume is 0.7% smaller."], "notes_on_the_results": {"notes": ["Relaxed LaS: space group Fm-3m, 2 atoms in the primitive cell, 24.91 Å³ per atom, 5.70 g/cm³", "Neighbours: La has 6 S at 2.92 Å [LaS₆ octahedron]. S has 6 La at 2.92 Å.", "Formation energy: −2.288 eV per atom, from double hcp La (space group P6_3/mmc) and orthorhombic S₈ (space group Fddd).", "Magnetism: no moments. No lower state came from starting with parallel spins.", "Band gap (vdW-DF3-opt2): none, so it is a metal. The density of states at the Fermi level, averaged over about 0.1 eV, is 0.61 per eV per atom."]}, "run_times": {"this_calculation": ["VASP, vdW-DF3-opt2 single point, 3 runs (2 atoms, light settings): from 11 s (9×9×9 k-mesh) to 17 s (9×9×9 k-mesh, spin-polarised) on 16 vCPUs, summing to 42 s.", "The learned potential PET-OMat, finite-difference Hessian to precondition DFT's relaxation, 2 runs (2 atoms): 9 s each on 4 vCPUs (AMD EPYC).", "VASP, vdW-DF3-opt2 relaxation, 2 runs (2 atoms, 3 steps): 52 s (1,024 k-points) and 52 s (13×13×13 k-mesh) on 16 vCPUs (AMD EPYC).", "VASP, vdW-DF3-opt2 single point with band energies (2 atoms, 1,024 k-points, bands at 96 k-points): 23 s on 16 vCPUs (Intel Xeon).", "Together these used 46 vCPU-minutes."]}}